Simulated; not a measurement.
{"property": "binding of a point defect to a dislocation", "host": "Ge", "host_structure": "diamond-cubic", "dislocation": "90° Shockley partial", "burgers_vector": "1/6⟨112⟩, 2.32 Å long", "line": "⟨110⟩", "glide_plane": "{111}", "form": "glide set, with the double-period reconstruction", "defect": "interstitial F", "series": ["Interstitials at the 90° Shockley partial (double period) in Ge, by defect", "Interstitial F at the dislocations of Ge, by dislocation", "Interstitial F at the 90° Shockley partial (double period) in diamond-cubic elements, by host"], "definition": "The defect's energy in the perfect crystal less that at its best place found at the core, each over the same cell without it, so that a positive value means attraction. The defect is defined by the atoms added and removed, and may take any shape. The main value has the Fermi level at the middle of each method's own gap, and on each side the charge that HSE06 makes stable there, among those found. The cores' own bands keep their filling.", "cell": "A periodic cell of 576 atoms, 16.1 Å long along the line, has two straight dislocations of opposite sign, joined by a ribbon of intrinsic stacking fault. Each lies 20 Å from the nearest other, and the cell was strained to cancel its mean stress, except along the line. One dislocation takes the defect.", "method": "Plane-wave PAW DFT in our DFT code, at 0 K, with no vibrations or spin–orbit coupling. Every run has a cutoff of 330 eV (the middle of its fade, and below the program's default for many elements), with our DFT code's larger frozen core for Ge, and Gaussian smearing of 0.01 eV. r²SCAN relaxed the structures, at its own lattice. The values in HSE06 and a dielectric-dependent r²SCAN hybrid (5.6% exact exchange, which is 1/ε∞ in r²SCAN) are single points on those. Each supercell's energy follows our DFT code's search for lower electronic states, magnetic ones included. The reference is a perfect supercell of 576 atoms with the same length along the line. Forces are under 0.02 eV/Å, at the k-point (¼, ¼, ¼). Charged cells have Kumagai and Oba's correction, with r²SCAN's static permittivity (a mean of 17.7), and the two cells are aligned by the potential at the atoms farthest from the cores. A charge counts only where our own test finds its carriers bound to the defect, and not spread through the cell or along a core. A carrier that only a hybrid's own relaxation would trap is missed.", "search": "At the core the learned potential PET-MAD made 96 relaxations, from unlike hollows and other places and from random leaps. At each charge of the main search another learned potential relaxed 76 starts. DFT relaxed 13 structures: the lowest of those, and at other charges its own lowest. The perfect crystal was searched likewise, with 9 in DFT.", "known_errors": "This kind of calculation missed its small check against measurements. In Si, r²SCAN binds neutral O 44% and neutral B 90% more strongly than measured, and neutral Au 53% more weakly, though measurements average over sites. A weaker check of sites, mostly against images of nitride alloys, passed with 9 of 10: in eight cases in GaN, AlN and diamond (four from one experiment) r²SCAN puts the solute on the observed side of the core, as its size alone would, and in GaN it picks the dislocation that gathers more Al, but not the one that gathers more Mg. Binding energies in other hosts, and the charge levels, are unchecked. In 15 repeats, a cell with 1.8 times the atoms changed r²SCAN's binding by 0.025 eV (3%) on average, and by up to 0.08 eV (20%) for a charged dopant in GaAs. In 5, a longer line changed it by 0.016 eV (1%) on average. In 29 random cases, two searches from different seeds, one twice as wide and neither with exchanges of atoms, gave main values within 0.05 eV in 25. For a vacancy and an interstitial in SiC they differed by 0.6 and 0.7 eV (19 and 66%). In 6 cases the energy at some charge differed by over 0.1 eV, so the other charges and the levels are less sure. On 67 bindings in 14 semiconductors, r²SCAN in VASP differed by 0.024 eV (2%) on average, and at most by 0.18 eV (43%), for Cu in InP. That leaves out five in which VASP ended in another spin state, and those in which it gave no value. In 58 tests of r²SCAN, PBEsol and RPBE on small cells, these settings gave forces within 0.5% of those at 600 eV with the default cores.", "doubts": ["Some of these results are doubtful; see the notes after them."], "charge": {"at_the_core": -1, "in_the_perfect_crystal": -1}, "binding_energy_eV": {"r²SCAN": 0.64, "HSE06": 0.63, "dielectric-dependent r²SCAN hybrid": 0.65}, "agreement": "All find attraction. They span 0.02 eV, or 3% of their mean size.", "by_charge": {"+3": {"r²SCAN at the core": "not calculated", "r²SCAN in the perfect crystal": "leaves holes in a band"}, "+1": {"r²SCAN at the core": "2 Ge at 1.96 Å, 0.0 μB", "r²SCAN in the perfect crystal": "2 Ge at 1.90 Å, 0.0 μB, and metastable, as freeing carriers to a band gains 0.15 eV"}, "0": {"r²SCAN at the core": "leaves holes in a band", "r²SCAN in the perfect crystal": "leaves holes in a band"}, "−1": {"r²SCAN at the core": "1 Ge at 2.02 Å, 0.0 μB", "r²SCAN in the perfect crystal": "10 Ge at 2.42–2.87 Å, 0.0 μB", "binding_eV": {"r²SCAN": 0.64, "HSE06": 0.63}}, "−3": {"r²SCAN at the core": "leaves electrons in a band", "r²SCAN in the perfect crystal": "not calculated"}}, "charge_levels": {"about": "Transitions between the charges that count, in eV above the perfect crystal's valence edge, so with no shallow, hydrogen-like ones. HSE06 has only the charges that r²SCAN makes stable in or near its gap, at the core or in the crystal. The core's are given only within the window in which the clean core stays neutral, as judged by the clean array's bands and by opening a bond to trap two carriers.", "r²SCAN": {"crystal's_gap": 0.34, "in_the_perfect_crystal": "none found", "window": [0.02, 0.24], "at_the_core": "none found", "binding_eV_with_the_Fermi_level_at_the_window's_ends": [0.64, 0.64]}, "HSE06": {"crystal's_gap": 0.77, "in_the_perfect_crystal": {"+1/−1": 0.14}, "window": [0.04, 0.61], "at_the_core": {"+1/−1": 0.24}, "binding_eV_with_the_Fermi_level_at_the_window's_ends": [0.83, 0.63]}}, "by_place": {"about": "r²SCAN's binding at each unlike place that it relaxed, with the charge −1 there and in the perfect crystal. It leaves out 1 where the defect didn't hold that charge or the other dislocation changed, which may be lower.", "columns": ["x from the core's middle (Å)", "y", "the clean site's volume (% over the crystal's)", "nearest atoms", "binding (eV)"], "rows": [[1.7, 1.1, 3.8, "1 Ge at 2.02 Å", 0.64], [-1.9, 1.4, 4.3, "2 Ge at 2.06–2.57 Å", 0.62], [1.5, 1.4, 4.8, "8 Ge at 2.59–3.01 Å", 0.62], [-1.4, 0.8, 3.8, "1 Ge at 2.00 Å", 0.55]]}, "structures_in_r²SCAN": {"about": "Of the main states. Atoms are given in Å from the guest, with z along the line, and at the core y normal to {111}. The crystal's nearest neighbours are 2.46 Å apart. An interstitial's clean site is the six nearest atoms of the clean cell. A Löwdin charge depends on its basis, and suits only a comparison of the two places.", "clean_core": {"period_ang": 8.03, "in_8.03_ang_of_line": {"rings_of_3_4_5_or_7_atoms": {"5": 4, "7": 8}, "atoms_without_their_four_usual_neighbours": {}}, "shortest_and_longest_bonds_ang": {"Ge–Ge": [2.4, 2.58]}, "least_and_greatest_bond_angle_deg": [94, 134]}, "at_the_core": {"ang_from_the_core's_middle": 2.0, "side": "away from the extra half-plane (stretched)", "clean_site's_Voronoi_volume_percent_over_the_crystal's": 3.8, "electron's_potential_energy_at_the_clean_site_over_the_far_atoms'_eV": -0.04, "nearest_atoms": "1 Ge at 2.02 Å", "host_atoms_that_moved_over_0.3_bonds": 0, "Lowdin_charge_e": -0.57, "moment_added_to_the_cell_muB": 0.0, "charge_correction_eV": 0.04, "atoms": ["F 0.00 0.00 0.00", "Ge 1.93 -0.60 0.01", "Ge -2.30 -0.72 -1.37", "Ge 2.10 1.84 0.18", "Ge -0.80 -0.70 2.66", "Ge -1.68 1.68 -1.68", "Ge -2.19 -1.71 0.94", "Ge 1.48 -1.54 2.20", "Ge 1.39 -1.73 -2.12", "Ge 0.76 2.50 -1.80", "Ge -1.40 1.71 2.34", "Ge 0.91 2.61 2.22", "Ge -0.92 -1.72 -3.11", "Ge -2.79 2.49 0.35", "Ge -1.61 -4.06 0.40"]}, "in_the_perfect_crystal": {"nearest_atoms": "10 Ge at 2.42–2.87 Å", "host_atoms_that_moved_over_0.3_bonds": 0, "Lowdin_charge_e": -0.58, "moment_added_to_the_cell_muB": 0.0, "charge_correction_eV": 0.04, "atoms": ["F 0.00 0.00 0.00", "Ge 0.00 2.42 0.00", "Ge 1.15 -0.81 -1.98", "Ge -2.29 -0.81 0.00", "Ge 1.15 -0.81 1.98", "Ge -2.34 1.65 0.00", "Ge 1.17 1.65 -2.02", "Ge -1.17 -1.66 -2.02", "Ge 1.17 1.65 2.03", "Ge -1.17 -1.66 2.03", "Ge 2.34 -1.66 0.00"]}}, "notes_on_the_results": {"doubts": ["Our DFT code warned of gap_may_close in HSE06 and the dielectric-dependent r²SCAN hybrid."]}, "run_times": ["r²SCAN relaxation of the host alone in the dipole's cell, with a search for lower electronic states, in our DFT code (576 atoms): 376 s on 32 vCPUs (AMD EPYC).", "a search of a defect's sites and shapes, with the learned potential PET-MAD, 2 runs (576 atoms): 431 to 459 s each on 16 vCPUs (AMD EPYC).", "r²SCAN relaxation of the defect in the dipole's cell, with a search for lower electronic states, in our DFT code, 13 runs (577 atoms): 490 to 1,629 s each on 32 vCPUs (AMD EPYC, Intel Xeon).", "relaxations with a learned potential, and not DFT, 10 runs (577 atoms): 4 to 17 s each on one shared H100.", "HSE06 single point of the defect in the dipole's cell, with a search for lower electronic states, in our DFT code (577 atoms): 55 s on one H100.", "HSE06 single point of the host alone in the dipole's cell, with a search for lower electronic states, in our DFT code (576 atoms): 48 s on one H200.", "HSE06 single point of the defect in the dipole's cell, with a search for lower electronic states, in our DFT code (577 atoms): 59 s on one H200.", "r²SCAN relaxation of carriers that the clean core traps, in the dipole's cell, with a search for lower electronic states, in our DFT code, 2 runs (576 atoms): 417 to 443 s each on 32 vCPUs (AMD EPYC).", "dielectric-dependent r²SCAN hybrid single point of the defect in the dipole's cell, with a search for lower electronic states, in our DFT code (577 atoms): 65 s on one H200.", "dielectric-dependent r²SCAN hybrid single point of the host alone in the dipole's cell, with a search for lower electronic states, in our DFT code (576 atoms): 61 s on one H200.", "r²SCAN relaxation of the host alone in the perfect supercell, with a search for lower electronic states, in our DFT code (576 atoms): 359 s on 32 vCPUs (AMD EPYC).", "r²SCAN relaxation of the defect in the perfect supercell, with a search for lower electronic states, in our DFT code, 9 runs (577 atoms): 547 to 1,699 s each on 32 vCPUs (AMD EPYC, Intel Xeon).", "HSE06 single point of the defect in the perfect supercell, with a search for lower electronic states, in our DFT code, 2 runs (577 atoms): 55 s each on one H200.", "HSE06 single point of the host alone in the perfect supercell, with a search for lower electronic states, in our DFT code (576 atoms): 46 s on one H200.", "dielectric-dependent r²SCAN hybrid single point of the defect in the perfect supercell, with a search for lower electronic states, in our DFT code (577 atoms): 63 s on one H200.", "dielectric-dependent r²SCAN hybrid single point of the host alone in the perfect supercell, with a search for lower electronic states, in our DFT code (576 atoms): 62 s on one H200."]}